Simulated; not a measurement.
{"formula": "Mn5Co", "space_group": "Cmmm", "property": "altermagnetism and spin splitting", "method": {"name": "r²SCAN", "program": "dft", "known_error": "Its classing of a given order agreed with a second analysis for all 137 antiferromagnets in our tests, so it is as sure as the calculated order and structure."}, "notes": ["These values belong to the calculated collinear order, which may well not be the real one, and another order would have others.", "The remaining notes are on the crystal's structure and ground state.", "r²SCAN puts the magnetic metals Cr, Fe and Co too low in energy beside many of their compounds, so one that has been made can seem unstable, most of all where that element is among its competing phases.", "r²SCAN can give a metal moments that are too large, or that the real one lacks, and can choose the wrong order.", "r²SCAN's large moments on Mn made several metals' volumes over 5% too large in our tests."], "values": {"is_altermagnet": false, "largest_spin_moment_within_a_sphere_μB": 3.62}, "structure": {"cell": {"a": 4.245, "b": 9.044, "c": 4.243}, "sites": [["Mn", "2a", 0, 0, 0], ["Mn", "4i", 0, 0.3375, 0], ["Mn", "4j", 0, 0.1667, 0.5], ["Co", "2c", 0.5, 0, 0.5]], "relaxed_in": "r²SCAN", "starting_structure": "a calculated one from the Alexandria database"}, "ground_state": {"method": "r²SCAN", "program": "dft", "energy_above_hull_meV_per_atom": 52, "magnetic_order": "antiferromagnetic"}, "notes_on_the_results": {"notes": ["In the calculated order, spins are opposed in all of the Mn1–Mn2 pairs at 2.58 Å and in none of the Co–Mn3 pairs at 2.60 Å. An element's sites are numbered as they come in the structure. The real crystal's pattern can be another.", "It isn't an altermagnet, since a translation takes one spin's atoms to the other's, which makes the two spins' bands the same at every k-point. None of the orders that were searched is one.", "The remaining notes are on the crystal's structure and ground state.", "The crystal's relaxation began in space group P-62m with 6 atoms in the primitive cell, and didn't keep that symmetry."]}}